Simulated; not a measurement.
{"formula": "ZrNb2C2", "space_group": "Immm", "property": "orbital make-up of the electronic states", "method": {"name": "r²SCAN, with Löwdin's projections of the states", "program": "our DFT code", "known_error": "In our tests on 61 crystals, our DFT code and VASP agreed within 0.05 eV on a centre and 1 point on a share nine times in ten, but another choice of orbitals often changes a share by 10 to 60% of itself, and typically moves a centre by 0.1 eV, or by 0.3 for an early metal's d and 0.7 for a metal's p."}, "notes": ["Our DFT code projects the states on free atoms' orbitals, made orthogonal by Löwdin's method, and our own script averages over energy, so counts and shares are approximate.", "A shell's centre is the mean energy of the middle 80% of its filled states, over all its element's atoms, and its marks are the means around their 10% and 90% points. Its count includes its share of the bonds, so a formally empty shell has one too.", "Energies are from the Fermi level, and states are counted down to −17 eV. A shell may have gaps between its marks, so its centre is a mean and needn't be a level. Weight in a distant band can pull a mark far out, and the centre too.", "Densities of states are of both spins, and are converged to about 5%, except beside narrow peaks and in dips. Those at the Fermi level are averaged over about 0.1 eV, so beside a steep edge they take in its tail.", "The rest of the states lies in shells that aren't named, such as most elements' outer s, or in no orbital, as between the atoms. Most metals' empty p shells aren't projected on, so their neighbours' counts and shares take in part of that weight."], "structure": {"cell": {"a": 3.249, "b": 4.37, "c": 9.975}, "sites": [["Zr", "2a", 0, 0, 0], ["Nb", "4i", 0, 0, 0.3136], ["C", "4j", 0.5, 0, 0.1678]], "relaxed_in": "r²SCAN", "starting_structure": "a calculated one from the Alexandria database"}, "values": {"filled_shells": {"Zr 4d": {"electrons_per_atom": 2.9, "centre_eV": -2.63, "lower_mark_eV": null, "upper_mark_eV": -0.7}, "Nb 4d": {"electrons_per_atom": 4.0, "centre_eV": -3.05, "lower_mark_eV": null, "upper_mark_eV": -0.6}, "C 2p": {"electrons_per_atom": 3.2, "centre_eV": -3.92, "lower_mark_eV": -5.5, "upper_mark_eV": -2.4}}, "states_at_the_fermi_level_per_eV_per_atom": 0.29, "mean_states_per_eV_per_atom_in_ranges_from_the_fermi_level": {"−1.5 to 0 eV": 0.53, "−0.3 to 0 eV": 0.31, "0 to 0.3 eV": 0.31, "0 to 1.5 eV": 0.42}, "shares_at_the_fermi_level_percent": {"Nb 4d": 67, "Zr 4d": 20, "C 2p": 9, "the rest": 4}, "states_at_the_fermi_level_per_eV_per_atom_of_its_element": {"Zr 4d": 0.29, "Nb 4d": 0.48, "C 2p": 0.067}}, "ground_state": {"method": "r²SCAN", "program": "our DFT code", "energy_above_hull_meV_per_atom": 19, "magnetic_order": "none"}, "notes_on_the_results": {"notes": ["Part of Zr 4d lies far down, among the s bands, which pull its lower mark down to −7.7 eV, so that isn't given as a value.", "Part of Nb 4d lies far down, among the s bands, which pull its lower mark down to −8.0 eV, so that isn't given as a value.", "Within 1.5 eV of the Fermi level the density of states, per eV and atom and averaged over about 0.1 eV, is highest (0.79) at −1.45 eV. It stays above half of that from −1.93 to −0.33 eV. Within 1.5 eV of the Fermi level it is lowest (0.27) at +0.45 eV."]}, "run_times": {"this_property": ["Our DFT code, r²SCAN single point with density of states (5 atoms, 12×12×12 k-mesh, 21×21×21 k-mesh for the density of states): 17 s on 16 vCPUs (AMD EPYC)."]}}